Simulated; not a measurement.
{"formula": "SiC", "space_group": "R3m", "property": "lattice thermal conductivity", "of": {"temperature_K": 300}, "method": {"name": "the phonons' Boltzmann equation with three-phonon, four-phonon and isotope scattering, and wave-like tunnelling between branches, on forces from r²SCAN", "program": "Our DFT code, phono3py 4.13 and FourPhonon 1.3, with our own scripts for the force constants", "known_error": "In our test of r²SCAN near 300 K on 44 crystals that are bonded in three dimensions, it lay typically 13% above single crystals' measured values and 50% above polycrystals', and one in ten was off by a factor of 2."}, "notes": ["The conductivity is a mean over directions, for the perfect lattice as it is at 0 K, whether or not that survives to this temperature.", "The force constants were fitted to the forces in 100 randomly displaced supercells, with Born charges found by perturbation theory in our DFT code with r²SCAN.", "The strongest bonds set the cubic forces' share, which says little of a loosely held atom.", "The carriers' medians are weighted by the heat that each mode carries, and that of the free path needn't be the product of the other two. These medians follow whichever modes still carry the heat, so more scattering can raise them.", "Branches are counted from the lowest at each wavevector.", "The phonons' mesh has 507 wavevectors, and a listed mode's share of the heat is that of all its equivalent wavevectors together. The modes nearest Γ also stand for the longer waves that the mesh misses, so their shares, and those of the lowest frequencies, depend on the mesh.", "The grains' walls are taken to scatter every phonon. The values by axis within one grain have the bulk crystal's tunnelling.", "An element's sites are numbered in the order in which the structure lists them.", "Wavevectors q are in the reciprocal axes of the conventional cell.", "The remaining notes are on the crystal's structure and ground state.", "The gap in r²SCAN is typically 20 to 30% too narrow, by our tests."], "caution": "The crystal's structure or ground state is in some doubt; see the notes after the results.", "values": {"conductivity_W_per_m_K": 370, "conductivity_by_axis_W_per_m_K": {"a": 410, "b": 410, "c": 280}, "isotopically_pure_conductivity_W_per_m_K": 410, "conductivity_in_100_nm_grains_W_per_m_K": 87, "conductivity_by_axis_within_one_100_nm_grain_W_per_m_K": {"a": 98, "b": 98, "c": 63}, "frequency_below_which_heat_is_carried_in_100_nm_grains_cm-1": {"50%": 302, "90%": 460}, "percent_of_heat_by_the_lowest_three_branches_in_100_nm_grains": 25, "lattice_thermal_diffusivity_mm2_per_s": 170, "isochoric_heat_capacity_MJ_per_m3_K": 2.15, "heat_carriers": {"median_free_path_nm": 580, "median_speed_km_per_s": 7.2, "median_lifetime_ps": 82, "percent_of_heat_capacity_that_carries_half_the_heat": 1.9}, "frequency_below_which_heat_is_carried_cm-1": {"50%": 173, "90%": 361}, "percent_of_heat_by_frequency_cm-1": {"0 to 50": 5, "50 to 100": 15, "100 to 150": 25, "150 to 200": 13, "200 to 250": 9, "250 to 300": 12, "300 to 350": 9, "350 to 400": 5, "400 to 450": 3, "over 450": 4}, "percent_of_heat_by_branch": {"1": 19, "2": 17, "3": 13, "4": 7, "5": 11, "6": 4, "7 to 42": 28}, "modes_that_carry_the_most_heat": [{"branch": 3, "at": "q = (1/13, 0, 0)", "equivalent_wavevectors": 6, "frequency_cm-1": 123, "speed_km_per_s": 12, "lifetime_ps": 210, "percent_of_heat": 6.0}, {"branch": 1, "at": "q = (1/13, 0, 0)", "equivalent_wavevectors": 6, "frequency_cm-1": 71, "speed_km_per_s": 7.2, "lifetime_ps": 480, "percent_of_heat": 4.8}, {"branch": 2, "at": "q = (1/13, 0, 0)", "equivalent_wavevectors": 6, "frequency_cm-1": 75, "speed_km_per_s": 7.5, "lifetime_ps": 400, "percent_of_heat": 4.1}, {"branch": 5, "at": "q = (1/13, 0, 1)", "equivalent_wavevectors": 6, "frequency_cm-1": 142, "speed_km_per_s": 12, "lifetime_ps": 170, "percent_of_heat": 3.6}, {"branch": 5, "at": "q = (0, 1/13, 1)", "equivalent_wavevectors": 6, "frequency_cm-1": 139, "speed_km_per_s": 11, "lifetime_ps": 180, "percent_of_heat": 3.3}, {"branch": 1, "at": "q = (0, 0, 1)", "equivalent_wavevectors": 2, "frequency_cm-1": 46, "speed_km_per_s": 7.2, "lifetime_ps": 1000, "percent_of_heat": 2.3}, {"branch": 2, "at": "q = (0, 0, 1)", "equivalent_wavevectors": 2, "frequency_cm-1": 46, "speed_km_per_s": 7.2, "lifetime_ps": 1000, "percent_of_heat": 2.3}, {"branch": 1, "at": "q = (1/13, 1/13, 1)", "equivalent_wavevectors": 12, "frequency_cm-1": 131, "speed_km_per_s": 6.5, "lifetime_ps": 180, "percent_of_heat": 1.8}], "heat_capacity_weighted_anharmonic_linewidth_percent_of_frequency": 0.13, "cubic_forces_at_classical_thermal_displacements_percent_of_harmonic": 10, "four_phonon_percent_of_heat_carrying_phonons_scattering": 1, "tunnelling_percent_of_conductivity": 0}, "measured": ["Measured on SiC (4H, P63mc): thermal conductivity 4.9 W/(cm K) (very high purity, lightly n-type).", "Measured on SiC (hexagonal α, P63mc): thermal conductivity 490 W/(m K) (single crystal, in the basal plane, 298 K).", "Measured on SiC (6H, P63mc): thermal conductivity 273 W/(m K) (single crystal, along c, 300 K, semi-insulating).", "Measured on SiC (4H, P63mc): thermal conductivity 4.9 W/(cm K), or 490 W/(m K) (very high purity, lightly n-type).", "Measured on SiC (4H, P63mc): thermal conductivity 345 W/(m K) (single crystal, along c, 300 K, semi-insulating).", "Measured on SiC (6H, P63mc): thermal conductivity 4.9 W/(cm K) (293 K, doping 1e17 cm-3).", "Measured on SiC (6H, P63mc): thermal conductivity 4.9 W/(cm K), or 490 W/(m K) (in the basal plane, 298 K)."], "structure": {"cell": {"a": 3.079, "c": 52.864}, "sites": [["Si", "3a", 0, 0, 0], ["Si", "3a", 0, 0, 0.0953], ["Si", "3a", 0, 0, 0.2381], ["Si", "3a", 0, 0, 0.381], ["Si", "3a", 0, 0, 0.5238], ["Si", "3a", 0, 0, 0.6191], ["Si", "3a", 0, 0, 0.8095], ["C", "3a", 0, 0, 0.0357], ["C", "3a", 0, 0, 0.131], ["C", "3a", 0, 0, 0.2739], ["C", "3a", 0, 0, 0.4168], ["C", "3a", 0, 0, 0.5595], ["C", "3a", 0, 0, 0.6548], ["C", "3a", 0, 0, 0.8453]], "relaxed_in": "r²SCAN", "starting_structure": "a calculated one from the Materials Project"}, "ground_state": {"method": "r²SCAN", "program": "our DFT code", "energy_above_hull_meV_per_atom": 0, "magnetic_order": "none"}, "notes_on_the_results": {"notes": ["The conductivity would be 1% higher without four-phonon scattering, and 4% lower in the relaxation-time approximation.", "Our own correction for the longest sound waves, which phono3py's mesh samples poorly, gives 13% of the conductivity.", "By the fitted force constants, the lowest optical mode at Γ is 129 cm⁻¹, moving the atoms mostly perpendicular to c, with 71% of its kinetic energy on Si (20% on Si1 and 18% on Si5) and 29% on C; and the lowest mode of the waves that double the cell, at q = (0, 0, 3/2), is 68 cm⁻¹, moving the atoms mostly perpendicular to c, with 70% of its kinetic energy on Si (20% on Si7 and 18% on Si5) and 30% on C.", "A separate calculation of its harmonic spectrum, by frozen waves, found no imaginary mode at its own wavevectors.", "The remaining notes are on the crystal's structure and ground state.", "Another structure of this formula is level with the crystal within the error of its estimate. The estimate rests on a stored DFT result in VASP's r²SCAN, shifted by a fit to the scale of our DFT code's r²SCAN. Only the shift depends on a structure that a learned potential relaxed."]}, "run_times": {"this_property": ["Drawing of randomly displaced supercells: 1 s on 4 vCPUs (AMD EPYC).", "Our DFT code, r²SCAN single point, 86 runs: from 6 s (70 atoms, 6 k-points) to 21 s (70 atoms, 30 k-points) on 16 vCPUs (AMD EPYC), summing to 13 min.", "Our DFT code, r²SCAN single point, 18 runs (42 atoms): from 8 s to 11 s (both of those: 9 k-points) on 4 vCPUs (AMD EPYC), summing to 2.9 min.", "Our DFT code, r²SCAN DFPT permittivity and Born charges with their ground state (14 atoms, 64 k-points, further k-points of its own for the field's response): 12 s on 16 vCPUs (AMD EPYC).", "phono3py and FourPhonon, phonon Boltzmann transport with three-phonon scattering and randomly sampled four-phonon processes, after a fit of force constants to given forces (14 atoms, 507 three-phonon q-points): 3.4 min on 16 vCPUs (Intel Xeon).", "Together these used 4.6 vCPU-hours."]}}